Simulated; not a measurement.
{"formula": "WAlGe", "space_group": "Fdd2", "property": "relaxed structure and formation energy", "method": {"name": "r²SCAN", "program": "our DFT code", "known_error": "On alloys and other crystals with few anions or none in our tests, it missed measured formation enthalpies by 0.05 eV per atom and volumes by 1.5% on average. Its competing phases and elements may have used one too. Put on one zero, their energies agreed within 0.13 meV per atom in nine of ten, but about one magnetic run in fifty ended in another state."}, "notes": ["A learned potential took the relaxation's first steps, and DFT finished it. No distortion of lower symmetry was looked for, except any that an order of spins or orbitals brings, so the crystal may be unstable against one.", "The values with spin–orbit coupling rest on a further run, with no atom moved. All the others leave it out. In our tests on six compounds, our DFT code and VASP differed by 0.01 eV per atom on average in the coupling's effect on the formation energy.", "The hull is built from a list of measured and predicted phases of these elements, in the same method. Most of those were relaxed by a learned potential and then loosely by DFT, which in a few left the potential's cell as it was.", "In our tests the cohesive energies of 22 transition metals missed by 0.4 eV per atom on average, and a compound carries its elements' errors in proportion.", "The states at the Fermi level are averaged over about 0.1 eV.", "The formation energy is relative to bcc W, fcc Al and diamond Ge."], "structure": {"cell": {"a": 4.827, "b": 8.836, "c": 8.391}, "sites": [["W", "8a", 0, 0, 0], ["Al", "8a", 0, 0, 0.3381], ["Ge", "8a", 0, 0, 0.6617]], "relaxed_in": "r²SCAN", "before_relaxation": {"source": "a calculated one from the Alexandria database", "space_group": "Fdd2", "cell": {"a": 4.863, "b": 8.905, "c": 8.448}, "sites": [["W", "8a", 0, 0, 0], ["Al", "8a", 0, 0, 0.3377], ["Ge", "8a", 0, 0, 0.6614]]}}, "values": {"formation_energy_eV_per_atom": -0.056, "energy_above_hull_meV_per_atom": 40, "cohesive_energy_eV_per_atom": 5.2, "band_gap_eV": 0.0, "states_at_fermi_level_per_eV_per_atom": 0.45, "unenhanced_sommerfeld_coefficient_mJ_per_K2_per_mol_of_atoms": 1.06, "density_g_per_cm3": 10.52, "volume_Å3_per_atom": 14.91, "magnetic_order": "none", "formation_energy_with_spin_orbit_eV_per_atom": -0.039, "band_gap_with_spin_orbit_eV": 0.0, "states_at_fermi_level_with_spin_orbit_per_eV_per_atom": 0.45, "dimensions_of_bonding": 3, "is_polar": true, "nearest_neighbours_Å": {"Al–Ge": 2.59, "W–Al": 2.62}, "neighbours": {"W": "5 Al (2 at 2.62, 2 at 2.77 and 1 at 2.84 Å), 5 Ge (2 at 2.62, 2 at 2.77 and 1 at 2.84 Å) and 4 W at 3.28 Å", "Al": "5 Ge (2 at 2.59, 1 at 2.72 and 2 at 2.83 Å) and 5 W (2 at 2.62, 2 at 2.77 and 1 at 2.84 Å)", "Ge": "5 Al (2 at 2.59, 1 at 2.72 and 2 at 2.83 Å) and 5 W (2 at 2.62, 2 at 2.77 and 1 at 2.84 Å)"}, "shortest_distances_of_other_pairs_Å": {"Al–Al": 3.28, "Ge–Ge": 3.28}, "lowest_mixture_of_other_formulas": [{"formula": "W3Al8", "space_group": "C2/m", "share_of_atoms": 0.349, "formation_energy_eV_per_atom": -0.2, "structure_is_by_analogy": true}, {"formula": "Ge", "share_of_atoms": 0.333}, {"formula": "W3Al", "space_group": "Pm-3n", "share_of_atoms": 0.318, "formation_energy_eV_per_atom": -0.082, "structure_is_by_analogy": true}], "energy_above_that_mixture_meV_per_atom": 40}, "notes_on_the_results": {"notes": ["Another structure of this formula, one built by analogy with a form of MoAlGe, in space group P3_212, lies 20 meV per atom below the crystal. That structure has a formation energy of −0.076 eV per atom and 14.9 Å³ per atom, and is listed with 9 atoms in its primitive cell. On its own mesh of k-points, that structure's gap is zero in r²SCAN.", "No lower state came from starting with parallel or opposed spins."]}, "run_times": {"relaxation_and_ground_state": ["The learned potential PET-MAD, first guess at the structure, which DFT may not use (6 atoms): 12 s on 4 vCPUs (AMD EPYC).", "Our DFT code, r²SCAN single point, 7 runs (6 atoms): from 9 s (5×5×5 k-mesh, spin-polarised) to 23 s (360 k-points, spin-polarised, light settings) on 4 vCPUs (AMD EPYC), summing to 1.9 min.", "Our DFT code, r²SCAN single point, 4 runs (12 atoms, 180 k-points, spin-polarised, light settings): 8 to 15 s each on 16 vCPUs (AMD EPYC), summing to 50 s.", "Our DFT code, r²SCAN relaxation (6 atoms, 8×8×8 k-mesh, 6 steps): 9 s on 16 vCPUs (AMD EPYC).", "Our DFT code, r²SCAN single point with band energies (6 atoms, 8×8×8 k-mesh, bands at 428 k-points): 7 s on 16 vCPUs (AMD EPYC).", "Our DFT code, r²SCAN single point with density of states (6 atoms, 6×6×6 k-mesh, 12×12×12 k-mesh for the density of states): 14 s on 4 vCPUs (AMD EPYC).", "Our DFT code, r²SCAN+SOC single point with density of states (6 atoms, 6×6×6 k-mesh, 12×12×12 k-mesh for the density of states): 22 s on 16 vCPUs (AMD EPYC).", "Together these used 33 vCPU-minutes."]}}